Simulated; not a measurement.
{"formula": "MgBeSn2As4", "space_group": "I-4", "property": "point defect", "of": {"defect": "Mg on Sn's site", "site": ["Sn", "2d", 0, 0.5, 0.75]}, "method": {"name": "r²SCAN+rVV10 supercell at one k-point, searched from several starting structures in PBEsol, corrected for its size, and set against HSE06's band edges", "program": "VASP 6.6.1, with our DFT code for the band edges and the permittivity, and pydefect 0.10.1 for the correction"}, "notes": ["Charges from +2 to −2 were calculated, in a supercell of 48 atoms whose images lie 10.9 Å apart. There, at one mean-value k-point, away from Γ, VASP relaxed 14 defect structures with PBEsol, and then, with r²SCAN+rVV10, the best at each charge that the defect held. A relaxation stops, often at its first step in the second functional, once it is predicted to gain under 4 meV more in the first or 8 meV in the second, and that gain is counted. One that runs out of steps may have up to 50 meV left. The size correction (after Kumagai and Oba) uses a static permittivity of 13.0 to 13.3 by axis. Of two sites it is on the one that is lowest at a charge of −2, by 0.32 eV in PBEsol. Its other charges were started only there, and on another site its levels may differ.", "Only the nearest neighbours are listed, so longer bonds may be left out.", "The remaining notes are on the crystal's structure and ground state.", "With spin–orbit coupling a gap in r²SCAN+rVV10 is usually too narrow, so it needn't be nearer the real one than the gap without."], "caution": "Some of these results are doubtful; see the notes after them.", "values": {"host_band_gap_eV": 1.27, "stable_charges": [0, -1, -2], "further_charges_may_be_stable": true, "transition_levels": [{"charges": "0/-1", "above_valence_band_eV": null, "below_conduction_band_eV": null}, {"charges": "-1/-2", "above_valence_band_eV": 0.19, "below_conduction_band_eV": 1.07}], "formation_energy_with_fermi_level_at_valence_band_top_eV": {"0": null, "-1": 2.09, "-2": 2.28}, "formation_energy_with_fermi_level_in_mid_gap_eV": 1.02, "growth_for_these_energies": {"favours_the_defect": "most", "chemical_potentials_from_elements_at_0_K_eV": {"Mg": -1.26, "Sn": -0.22}, "in_equilibrium_with": ["the phases into which the crystal would decompose, in its place", "solid MgSnAs₂ from the Materials Project", "solid Mg₃As₂ from the Materials Project", "solid MgAs₄ from the Materials Project"]}, "opposite_growth": {"chemical_potentials_from_elements_at_0_K_eV": {"Mg": -1.32, "Sn": -0.07}, "in_equilibrium_with": ["the phases into which the crystal would decompose, in its place", "solid MgSnAs₂ from the Materials Project", "solid SnAs from the Materials Project"], "adds_to_formation_energy_eV": 0.21}, "unpaired_electrons": {"-1": 1, "-2": 0}}, "structure": {"cell": {"a": 5.787, "c": 11.729}, "sites": [["Mg", "2a", 0, 0, 0], ["Be", "2c", 0, 0.5, 0.25], ["Sn", "2b", 0, 0, 0.5], ["Sn", "2d", 0, 0.5, 0.75], ["As", "8g", 0.2217, 0.273, 0.1341]], "relaxed_in": "r²SCAN+rVV10", "starting_structure": "a calculated one from the Open Quantum Materials Database"}, "ground_state": {"method": "r²SCAN+rVV10", "program": "our DFT code", "energy_above_hull_meV_per_atom": 23, "magnetic_order": "none"}, "notes_on_the_results": {"notes": ["Aligned by the mean electrostatic potential, HSE06's valence-band top lies 0.18 eV below r²SCAN+rVV10's, and its conduction-band bottom 0.17 eV above r²SCAN+rVV10's, whose gap is 0.91 eV with the supercell's settings. These values leave out spin–orbit coupling, which narrows the ground state's gap by 0.10 eV. Unless it is said below, a deep level stays put while those edges move, so its depth changes by that edge's shift.", "The level (0/−1) isn't given: a further hole may well be held like the one before it, but this method can't show how deeply. It isn't known whether the defect can turn positive. At a charge of −1 the hole has a wide orbital made of the band's own states, so that hole's energy is counted from the valence-band top, and moves with it from r²SCAN to HSE06.", "At a charge of −2, it has 4 As at 2.60 Å, where Sn had 4 As at 2.63 Å. At a charge of −1, with one unpaired electron and 55% of the atoms' spin on six As, it has 4 As at 2.59 to 2.63 Å, where Sn had 4 As at 2.63 Å.", "These energies put the crystal 23 meV per atom above its competing phases of other formulas, which is within the functional's error, so it is taken as level with them, which narrows the chemical potentials' range or fixes them.", "The following capture's numbers are only for information, and aren't settled, since a carrier has a wide orbital, which so small a cell confines. At a charge of −1 the defect can capture an electron from the conduction-band bottom, which frees 1.07 eV. The atoms then move, by 1.1 amu^½ Å in mass-weighted distance, and give 0.08 eV to phonons, so the emission peaks at 0.99 eV. Of that relaxation, 0.03 eV is the correction for the cell's size, mostly for the ions' polarisation beyond it. The motion and its forces are only those within the cell. They relax too little within the cell for the phonons' energy to be told from noise, but by a classical estimate the band is 0.16 eV wide at half its height at 300 K. As it came, that energy is 36 meV, for a Huang–Rhys factor of 2.3, which is only for information. The two states' parabolas cross 2.9 eV up, which is the classical barrier to capture without light. Any error in HSE06's gap passes into these energies.", "These further numbers aren't settled. By r²SCAN+rVV10's own states, at +2, +1, 0, −1 and −2, (0/−1) lies 0.11 eV inside the valence band. A carrier in a wide orbital is counted from its band edge there, and moves with it from r²SCAN to HSE06. The energy of so spread a hole depends on the cell. At its one k-point, the perfect crystal's highest filled level lies 0.37 eV below the valence-band top.", "These numbers aren't settled, and are only for information. With the Fermi level at the valence-band top, the formation energy came out at 2.06 eV or less at a charge of 0. A bound isn't a run's energy, but that of the next charge with a weakly bound carrier added.", "With the Fermi level at the valence-band top, the formation energy is 3.21 eV at a charge of +2 and 2.58 eV at +1. By these runs those charges are never stable, and in a larger cell the defect may not keep them.", "With the Fermi level less than 0.12 eV below the conduction-band bottom its energy is below zero, so it would form until it had pushed the Fermi level back.", "The remaining notes are on the crystal's structure and ground state.", "At its size, the gap in r²SCAN+rVV10 is typically 20 to 40% too narrow, by our tests, and can be under half the real one."], "on_the_method": {"known_error": "This sort of defect wasn't checked systematically, but donors' levels deeper than 0.1 eV were 0.4 eV from measured ones on average, and anion vacancies' 0.6 eV; formation energies were 0.5 eV off for Schottky and Frenkel pairs, nearly all in halides, and a like calculation of neutral oxygen vacancies was 0.8 eV off."}}, "run_times": {"this_property": ["Our DFT code, r²SCAN single point, 2 runs (8 atoms): 7 s (200 k-points) and 8 s (4×4×4 k-mesh) on 4 vCPUs.", "Our DFT code, r²SCAN single point with band energies, 2 runs (8 atoms, 128 k-points): 10 s (bands at 8 k-points) and 16 s (bands at 97 k-points) on 4 vCPUs.", "Our DFT code, HSE06 single point with band energies (8 atoms, 75 k-points, bands at 2 k-points): 49 s on 16 vCPUs (AMD EPYC).", "Our DFT code, r²SCAN single point with band energies (8 atoms, 5×5×5 k-mesh, bands at 4 k-points): 8 s on 4 vCPUs (Intel Xeon 6975P-C).", "Our DFT code, r²SCAN DFPT Γ-point phonons, permittivity and Born charges with their ground state (8 atoms, 128 k-points, 9×9×9 k-mesh for the density and further k-points of its own for the field's response): 9.2 min on 4 vCPUs (Intel Xeon Platinum 8259CL).", "pydefect, finite-size charge corrections, 16 runs: 2 to 3 s each on 4 vCPUs (AMD EPYC), summing to 38 s.", "Its runs, timed or not, include those on the perfect crystal, and any on an element, but not those behind its hull of competing phases."]}}